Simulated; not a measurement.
{"formula": "C13H11NS2", "space_group": "P-1", "property": "band gap", "method": {"name": "HSE06, without phonons or spin–orbit coupling, but for the values that name the coupling", "program": "dft", "known_error": ""}, "notes": ["HSE06's band edges were sought on its k-mesh, at points where the ground state's bands lie at or near their edges, and where its own levels pointed to a narrower gap. So a place that symmetry doesn't fix is usually taken from those bands, and is only rough.", "Coordinates of k are in the reciprocal axes of the conventional cell."], "values": {"band_gap_eV": 2.95, "gap_type": "indirect", "valence_top_at": "zone-boundary point k = (0.5, 0, −0.5)", "conduction_bottom_at": "zone-boundary point k = (0.5, 0, 0)", "least_direct_gap_eV": 3.06, "least_direct_gap_at": "near k = (0.38, −0.13, 0.38)", "band_gap_with_spin_orbit_eV": 2.95}, "structure": {"cell": {"a": 7.208, "b": 8.328, "c": 9.958, "alpha": 108.48, "beta": 98.87, "gamma": 97.07}, "sites": [["C", "2i", 0.0962, 0.2629, 0.0286], ["C", "2i", 0.1009, 0.1361, 0.892], ["C", "2i", 0.1119, 0.0299, 0.7799], ["C", "2i", 0.2046, 0.442, 0.6888], ["C", "2i", 0.2168, 0.2937, 0.5754], ["C", "2i", 0.2221, 0.5989, 0.6697], ["C", "2i", 0.2482, 0.304, 0.4457], ["C", "2i", 0.2525, 0.6138, 0.537], ["C", "2i", 0.2676, 0.4637, 0.4227], ["C", "2i", 0.2983, 0.7861, 0.3999], ["C", "2i", 0.3032, 0.4843, 0.2927], ["C", "2i", 0.3215, 0.6471, 0.2806], ["C", "2i", 0.396, 0.8973, 0.1561], ["H", "2i", -0.0111, 0.2155, 0.0802], ["H", "2i", 0.0668, 0.3832, 0.015], ["H", "2i", 0.1307, 0.9384, 0.6813], ["H", "2i", 0.1843, 0.4317, 0.7916], ["H", "2i", 0.2028, 0.1707, 0.592], ["H", "2i", 0.2151, 0.7152, 0.7559], ["H", "2i", 0.2596, 0.1905, 0.3586], ["H", "2i", 0.2598, 0.9381, 0.168], ["H", "2i", 0.3086, 0.9144, 0.3932], ["H", "2i", 0.4343, 0.9145, 0.0592], ["H", "2i", 0.5085, 0.9746, 0.249], ["N", "2i", 0.2666, 0.7714, 0.5222], ["S", "2i", 0.333, 0.3074, 0.1478], ["S", "2i", 0.3802, 0.6698, 0.1229]], "relaxed_in": "r²SCAN+rVV10", "starting_structure": "a measured one from the Crystallography Open Database"}, "ground_state": {"method": "r²SCAN+rVV10", "program": "dft", "energy_above_hull_meV_per_atom": 260, "band_gap_eV": 2.25, "magnetic_order": "none"}, "notes_on_the_results": {"notes": ["Spin–orbit coupling doesn't change the gap in r²SCAN on this structure, and so is taken not to change HSE06's."]}, "run_times": {"this_property": ["HSE06 single point with band energies (54 atoms, 24 k-points, bands at 5 k-points): 29 s on 32 vCPUs (AMD EPYC).", "r²SCAN single point, 2 runs (54 atoms): 8 s (24 k-points) and 23 s (96 k-points) on 16 vCPUs (AMD EPYC).", "r²SCAN single point with band energies, 3 runs (54 atoms, 24 k-points): from 14 s (bands at 30 k-points) to 20 s (bands at 85 k-points) on 16 vCPUs (AMD EPYC), summing to 51 s.", "r²SCAN+SOC single point with band energies (54 atoms, 24 k-points, with a search for the band edges over many further k-points): 25 s on 16 vCPUs (AMD EPYC).", "Together these used 44 vCPU-minutes.", "Of these, the runs added for a study of the band edges with spin–orbit coupling (methods run: r²SCAN, r²SCAN+SOC) used 29 vCPU-minutes.", "A calculation may also rest on runs that weren't added for it."]}}